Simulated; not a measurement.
{"formula": "La3Ga2Ge2", "space_group": "C2/m", "property": "relaxed structure and formation energy", "method": {"name": "r²SCAN", "program": "dft", "known_error": "On alloys and other crystals with few anions or none in our tests, it missed measured formation enthalpies by 0.05 eV per atom and volumes by 1.5% on average. Its competing phases and elements may have used any of our builds. Put on one zero, their energies agreed within 0.13 meV per atom in nine of ten, but about one magnetic run in fifty ended in another state."}, "notes": ["A learned potential took the relaxation's first steps, and DFT finished it. No distortion of lower symmetry was looked for, except any that an order of spins or orbitals brings, so the crystal may be unstable against one.", "The hull is built from a list of measured and predicted phases of these elements, in the same method. Most of those were relaxed by a learned potential and then loosely by DFT, which in a few left the potential's cell as it was.", "The states at the Fermi level are averaged over about 0.1 eV.", "A label such as La1 counts that element's sites, in the structure's order.", "The formation energy is relative to double hcp La, α-Ga and diamond Ge.", "Our list of phases has no other structure of this formula, so none was compared."], "values": {"formation_energy_eV_per_atom": -0.872, "energy_above_hull_meV_per_atom": 29, "cohesive_energy_eV_per_atom": 4.48, "band_gap_eV": 0.0, "states_at_fermi_level_per_eV_per_atom": 0.53, "unenhanced_sommerfeld_coefficient_mJ_per_K2_per_mol_of_atoms": 1.26, "density_g_per_cm3": 6.41, "volume_Å3_per_atom": 25.95, "magnetic_order": "none", "dimensions_of_bonding": 3, "is_polar": false, "nearest_neighbours_Å": {"Ga–Ge": 2.47, "La–Ge": 3.12, "La–Ga": 3.21}, "neighbours": {"La1": "6 Ga (2 at 3.21 and 4 at 3.34 Å) and 4 Ge at 3.22 Å", "La2": "5 Ge (1 at 3.12, 2 at 3.19 and 2 at 3.41 Å), 1 La at 3.20 Å and 3 Ga (2 at 3.24 and 1 at 3.35 Å)", "Ga": "1 Ge at 2.47 Å, 2 Ga at 2.50 Å and 6 La at 3.21 to 3.35 Å", "Ge": "1 Ga at 2.47 Å and 7 La at 3.12 to 3.41 Å"}, "shortest_distances_of_other_pairs_Å": {"Ge–Ge": 3.84}, "lowest_mixture_of_other_formulas": [{"formula": "La4Ge3", "space_group": "I-43d", "share_of_atoms": 0.4, "formation_energy_eV_per_atom": -0.974, "structure_is_by_analogy": true}, {"formula": "La2Ga3Ge", "space_group": "Pmm2", "share_of_atoms": 0.343, "formation_energy_eV_per_atom": -0.85, "structure_is_from": "Alexandria"}, {"formula": "La3Ga4Ge2", "space_group": "C2/m", "share_of_atoms": 0.257, "formation_energy_eV_per_atom": -0.855, "structure_is_from": "Alexandria"}], "energy_above_that_mixture_meV_per_atom": 29}, "structure": {"cell": {"a": 11.313, "b": 4.322, "c": 8.443, "beta": 118.34}, "sites": [["La", "2a", 0, 0, 0], ["La", "4i", 0.1598, 0, 0.6217], ["Ga", "4i", 0.305, 0, 0.0723], ["Ge", "4i", 0.4566, 0, 0.6938]], "relaxed_in": "r²SCAN", "before_relaxation": {"source": "a calculated one from the Alexandria database", "space_group": "C2/m", "cell": {"a": 11.302, "b": 4.352, "c": 8.32, "beta": 117.25}, "sites": [["La", "2a", 0, 0, 0], ["La", "4i", 0.162, 0, 0.622], ["Ga", "4i", 0.3058, 0, 0.0722], ["Ge", "4i", 0.4564, 0, 0.6909]]}}, "notes_on_the_results": {"notes": ["The relaxed crystal is itself among the listed phases, one from Alexandria.", "No lower state came from starting with parallel or opposed spins."]}, "run_times": {"relaxation_and_ground_state": ["The learned potential PET-MAD, first guess at the structure, which DFT may not use (7 atoms): 12 s on 4 vCPUs (AMD EPYC).", "r²SCAN single point, 10 runs (7 atoms): from 10 s (192 k-points, light settings) to 26 s (192 k-points, spin-polarised, light settings) on 4 vCPUs (AMD EPYC), summing to 2.8 min.", "r²SCAN single point, 5 runs: from 10 s (7 atoms, 525 k-points) to 11 s (14 atoms, 120 k-points, spin-polarised, light settings) on 16 vCPUs (AMD EPYC), summing to 52 s.", "r²SCAN relaxation (7 atoms, 240 k-points, 7 steps): 17 s on 16 vCPUs (AMD EPYC).", "r²SCAN single point with band energies (7 atoms, 240 k-points, bands at 346 k-points): 14 s on 16 vCPUs (AMD EPYC).", "Together these used 34 vCPU-minutes."]}}